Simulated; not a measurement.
{"material": "amorphous SiO₂/largely crystalline HfO₂ with an oxide layer of Ca, at 3.6×10¹⁴ cations/cm²", "family": "thinner and thicker dipole layers between amorphous silica and largely crystalline hafnia", "design": {"dopant": "Ca", "codopant": null, "share": 50, "cations": 4}, "added_cations_1e14_per_cm2": {"Ca": 3.63}, "method": "Learned potentials made this structure. NEP89 quenched the two films, and PET-MAD relaxed them, and then, with every mass set to 25 u, melted the middle of the stack at 5000 K, held it at 3200 K for 4.5 ps, cooled it to 1400 K in 9 ps and then to 100 K, and relaxed it. r²SCAN at 500 eV (PAW, Γ point, dipole correction) then relaxed it for up to 12 steps, towards 0.12 eV/Å. Atoms tagged 0 stayed where the potentials put them, and those tagged 2 moved as one body. The undoped stacks' and crystalline oxides' values were calculated beforehand in the DFT code, with the same PAW files. A threshold shift is the vacuum step of a blank, which is the same stack with a layer of HfO₂, less this stack's. The blank's layer has as many cations as this one. What HSE06 adds to the blank is taken from a blank with eight. No cell was tested for whether bonds still join the silica to the hafnia.", "check_against_measurements": "At this dose the method failed its check. With La, Al and Y, mean shifts from the blank were 0.165 V off, where predicting no shift gives 0.166, though the three came out in the measured order. From the stack with no layer, which wasn't the check's zero, they were 0.05 V off. The measured values were interpolated or scaled from other doses, and the other elements and quantities are unchecked at this one. No measured shift was compared for Ca.", "limits": "There is no silicon channel, gate metal or fixed charge, and the layer was put at the interface by hand. The potentials have no explicit long-range electrostatics. PET-MAD's energies favour large dipoles more than r²SCAN's do, so it probably exaggerates differences between layers. The slab's free faces can set its gap. The melt's height is fixed by an assumed volume for each oxide, which the added thickness mostly repeats.", "note": "This is one small glass. Its step scatters from glass to glass by 0.6 to 1.2 V, depending on the layer, so only the mean of many is a prediction. A state's shares are as the DFT code divides it among the atoms, and another division would give other shares.", "zero_of_the_shifts": "The blank only adds HfO₂ to HfO₂, which should shift nothing, yet its vacuum step lies 0.21 ± 0.05 V from that of the stack with no layer, for an unknown cause. So the zero of these shifts is unsure by about that much, and those from the blank were mostly more negative than the measured ones.", "threshold_shift_of_all_cells_V": {"mean": -0.455, "standard_error": 0.08, "cells": 128, "mean_from_the_stack_with_no_layer": -0.241}, "r2SCAN": {"vacuum_step_hafnia_less_silica_eV": 0.149, "slab_gap_eV": 3.76, "highest_filled_state_shares": {"Si": 0.0, "O": 0.95, "Hf": 0.04, "Ca": 0.01}, "lowest_empty_state_shares": {"Si": 0.25, "O": 0.69, "Hf": 0.02, "Ca": 0.05}, "threshold_shift_V": -1.08, "largest_force_left_eV_per_angstrom": 0.5, "dopants": {"Ca": {"effective_coordination_number": 4.7, "oxygen_bond_angstrom": 2.35, "share_of_its_oxygens_on_Si": 0.56, "share_of_its_oxygens_on_Hf": 0.61}}, "Si_O_Si_bridges": 44, "oxygens_on_one_Si": 8, "O_O_bonds": 0}, "structure_from_the_learned_potentials": {"cell_angstrom": [10.5, 10.5, 27.0], "elements": "Si O Si O O Si Si O Si O O O O Si O Si O O O O Si O Si O O Si Si Si O O O O Si O O Si O O O Si O O O Si O Si O O O O O O O Si Si O O O O O O O Si Si Si O Si O O Si O O O Hf O O O Hf Hf O Hf O O O O O O O O O O Hf O O O Hf O O O Hf O O O O O Hf O O O Hf O Hf O Hf Hf O Hf O O O O O Hf Hf O Hf Hf O O O Hf O Hf Hf O O Hf O O O Hf O Hf Hf O O O Ca Ca Ca O Ca", "tags": "00001100011011111111101000011110101011010100110101001100111000000000110012211121221212212221111111212211222122122122121112221111221221122122211111111111", "positions_angstrom": [[4.75, 7.036, 8.403], [2.42, 5.132, 5.657], [0.911, 1.338, 5.922], [9.968, 1.146, 5.153], [5.316, 2.785, 14.125], [7.231, 5.551, 9.032], [4.015, 5.354, 6.035], [6.361, 6.863, 8.613], [9.177, 10.267, 5.586], [0.876, 10.047, 11.313], [5.628, 0.213, 11.945], [8.077, 5.046, 7.756], [0.165, 4.801, 10.009], [4.399, 0.526, 10.979], [6.467, 4.274, 9.76], [0.587, 8.454, 11.276], [2.532, 4.063, 10.336], [10.248, 8.122, 12.604], [4.721, 0.616, 9.346], [2.186, 8.807, 9.031], [1.572, 4.732, 9.191], [4.184, 5.686, 7.644], [3.053, 8.379, 10.339], [8.884, 2.545, 7.868], [4.571, 6.675, 5.247], [6.017, 2.934, 6.01], [1.333, 4.062, 6.251], [6.891, 2.55, 13.733], [10.378, 8.035, 9.827], [7.774, 8.157, 11.995], [3.552, 9.661, 11.114], [9.097, 10.41, 7.226], [9.308, 5.03, 10.832], [2.568, 8.235, 5.266], [2.302, 3.474, 13.076], [8.727, 3.839, 6.894], [0.909, 2.182, 11.259], [6.997, 1.614, 9.609], [7.56, 3.459, 5.805], [8.814, 7.259, 12.801], [10.188, 4.301, 6.257], [6.741, 2.673, 12.058], [1.618, 2.688, 5.416], [0.97, 7.788, 8.619], [1.63, 6.294, 8.699], [10.465, 0.885, 11.123], [4.386, 8.223, 7.343], [9.254, 0.761, 12.146], [6.209, 0.022, 7.262], [9.744, 0.731, 9.649], [0.701, 8.116, 7.084], [10.209, 9.089, 5.065], [8.716, 3.515, 10.781], [2.348, 2.933, 11.538], [6.171, 10.5, 5.632], [0.667, 1.459, 7.522], [8.331, 6.067, 10.079], [3.537, 1.839, 11.369], [4.195, 7.338, 9.879], [5.818, 1.536, 5.17], [7.659, 10.104, 5.056], [1.819, 3.884, 7.772], [4.148, 8.184, 5.72], [5.887, 1.155, 8.371], [1.2, 8.951, 5.78], [4.926, 4.071, 5.617], [9.696, 1.158, 8.112], [5.078, 9.391, 5.13], [9.329, 5.706, 12.344], [7.18, 3.012, 10.562], [1.77, 10.483, 5.792], [5.759, 2.565, 7.58], [6.71, 9.491, 16.171], [4.282, 2.438, 21.52], [0.282, 9.442, 19.932], [6.796, 2.408, 16.482], [9.3, 4.047, 18.088], [5.332, 9.421, 17.779], [6.948, 7.688, 20.417], [1.459, 0.671, 18.238], [4.285, 5.937, 21.519], [3.139, 0.689, 21.942], [9.24, 9.628, 16.101], [5.581, 7.686, 21.889], [1.527, 6.184, 16.208], [0.284, 5.94, 19.931], [5.533, 9.441, 19.933], [4.227, 6.143, 16.338], [0.329, 4.188, 21.886], [8.058, 2.438, 20.128], [8.061, 5.938, 20.126], [3.46, 2.901, 14.791], [6.704, 0.62, 18.274], [3.438, 0.962, 14.682], [6.4, 4.242, 18.226], [5.527, 6.127, 17.766], [7.372, 1.02, 14.254], [9.502, 7.569, 17.633], [8.389, 4.188, 21.939], [0.233, 5.748, 17.624], [5.53, 2.439, 19.933], [3.14, 7.689, 21.941], [4.04, 3.177, 16.659], [4.02, 9.245, 16.124], [0.279, 2.437, 19.929], [9.534, 2.437, 21.516], [3.138, 4.189, 21.944], [1.459, 9.335, 16.301], [5.58, 4.187, 21.889], [9.537, 9.437, 21.52], [9.457, 0.681, 18.083], [9.533, 5.937, 21.517], [0.332, 0.689, 21.888], [8.024, 4.132, 16.521], [1.697, 4.188, 20.416], [2.81, 9.439, 20.129], [2.639, 0.453, 16.511], [5.533, 5.938, 19.932], [6.767, 7.798, 18.172], [7.07, 5.991, 16.377], [8.527, 7.527, 14.374], [8.391, 0.69, 21.944], [4.284, 9.438, 21.518], [6.947, 0.688, 20.418], [1.464, 7.702, 18.326], [0.073, 9.389, 17.79], [8.012, 7.807, 16.339], [9.658, 5.188, 15.906], [2.808, 2.439, 20.131], [2.811, 5.937, 20.129], [5.369, 2.396, 17.849], [5.58, 0.69, 21.891], [1.697, 0.688, 20.414], [2.832, 7.564, 16.753], [4.225, 7.763, 18.271], [8.059, 9.439, 20.136], [1.699, 7.688, 20.415], [4.19, 0.671, 17.822], [8.39, 7.686, 21.943], [0.331, 7.69, 21.887], [6.946, 4.188, 20.415], [1.38, 4.132, 18.274], [8.042, 0.774, 16.653], [0.226, 2.46, 17.739], [1.998, 7.654, 11.35], [9.365, 2.339, 16.121], [7.905, 3.676, 14.314], [10.245, 3.766, 14.356], [9.278, 9.927, 13.919], [7.542, 10.116, 11.032], [1.57, 2.215, 16.02], [5.351, 10.332, 14.275]]}, "structure_after_r2SCAN": {"cell_angstrom": [10.5, 10.5, 27.0], "elements": "Si O Si O O Si Si O Si O O O O Si O Si O O O O Si O Si O O Si Si Si O O O O Si O O Si O O O Si O O O Si O Si O O O O O O O Si Si O O O O O O O Si Si Si O Si O O Si O O O Hf O O O Hf Hf O Hf O O O O O O O O O O Hf O O O Hf O O O Hf O O O O O Hf O O O Hf O Hf O Hf Hf O Hf O O O O O Hf Hf O Hf Hf O O O Hf O Hf Hf O O Hf O O O Hf O Hf Hf O O O Ca Ca Ca O Ca", "tags": "00001100011011111111101000011110101011010100110101001100111000000000110012211121221212212221111111212211222122122122121112221111221221122122211111111111", "positions_angstrom": [[4.75, 7.036, 8.403], [2.42, 5.132, 5.657], [0.911, 1.338, 5.922], [9.968, 1.146, 5.153], [5.079, 2.972, 13.844], [7.208, 5.553, 9.006], [4.015, 5.354, 6.035], [6.361, 6.863, 8.613], [9.177, 10.267, 5.586], [0.643, 9.936, 11.45], [5.504, 0.018, 11.751], [8.077, 5.046, 7.756], [0.131, 4.714, 9.862], [4.339, 0.579, 10.849], [6.401, 4.29, 9.691], [0.565, 8.32, 11.316], [2.589, 4.178, 10.28], [10.497, 7.844, 12.754], [4.632, 0.67, 9.234], [2.147, 8.852, 8.974], [1.583, 4.756, 9.147], [4.184, 5.686, 7.644], [3.029, 8.488, 10.284], [8.884, 2.545, 7.868], [4.571, 6.675, 5.247], [6.017, 2.934, 6.01], [1.333, 4.062, 6.251], [6.598, 2.487, 13.524], [10.403, 7.928, 9.851], [8.248, 8.378, 11.85], [3.281, 9.876, 11.01], [9.097, 10.41, 7.226], [9.3, 4.981, 10.715], [2.568, 8.235, 5.266], [2.072, 3.404, 12.872], [8.727, 3.839, 6.894], [1.172, 2.025, 10.808], [7.002, 1.593, 9.539], [7.56, 3.459, 5.805], [8.935, 7.203, 12.691], [10.188, 4.301, 6.257], [6.62, 2.5, 11.847], [1.618, 2.688, 5.416], [0.97, 7.788, 8.619], [1.661, 6.311, 8.673], [10.564, 0.925, 11.074], [4.386, 8.223, 7.343], [9.663, 1.184, 12.369], [6.209, 0.022, 7.262], [9.703, 0.735, 9.679], [0.701, 8.116, 7.084], [10.209, 9.089, 5.065], [8.649, 3.489, 10.688], [2.403, 2.949, 11.359], [6.171, 10.5, 5.632], [0.667, 1.459, 7.522], [8.315, 6.055, 10.037], [3.699, 1.988, 11.292], [4.222, 7.487, 9.857], [5.818, 1.536, 5.17], [7.659, 10.104, 5.056], [1.819, 3.884, 7.772], [4.148, 8.184, 5.72], [5.887, 1.155, 8.371], [1.2, 8.951, 5.78], [4.926, 4.071, 5.617], [9.696, 1.158, 8.112], [5.078, 9.391, 5.13], [9.418, 5.645, 12.186], [7.115, 3.008, 10.431], [1.77, 10.483, 5.792], [5.759, 2.565, 7.58], [6.462, 9.26, 15.74], [4.067, 2.202, 21.059], [0.066, 9.206, 19.471], [6.597, 2.198, 16.036], [9.073, 3.756, 17.686], [5.117, 9.186, 17.365], [6.732, 7.452, 19.957], [1.256, 0.432, 17.781], [4.069, 5.701, 21.058], [2.923, 0.453, 21.481], [9.022, 9.385, 15.6], [5.366, 7.451, 21.429], [1.338, 5.975, 15.742], [0.068, 5.704, 19.471], [5.317, 9.205, 19.473], [4.046, 5.907, 15.842], [0.114, 3.952, 21.426], [7.842, 2.202, 19.668], [7.845, 5.703, 19.666], [3.242, 2.869, 14.562], [6.508, 0.376, 17.808], [3.414, 0.915, 14.382], [6.214, 4.001, 17.795], [5.319, 5.864, 17.319], [7.005, 0.911, 13.879], [9.314, 7.352, 17.197], [8.173, 3.953, 21.479], [0.05, 5.511, 17.154], [5.314, 2.204, 19.472], [2.925, 7.453, 21.48], [3.793, 3.06, 16.44], [3.755, 9.043, 15.691], [0.063, 2.201, 19.468], [9.318, 2.201, 21.056], [2.922, 3.953, 21.484], [1.172, 9.27, 15.695], [5.364, 3.952, 21.428], [9.321, 9.202, 21.059], [9.232, 0.415, 17.617], [9.318, 5.701, 21.056], [0.116, 0.454, 21.428], [7.831, 3.927, 16.103], [1.482, 3.953, 19.955], [2.595, 9.204, 19.669], [2.472, 0.285, 16.111], [5.317, 5.702, 19.471], [6.537, 7.566, 17.741], [6.887, 5.758, 16.005], [8.291, 7.073, 14.122], [8.175, 0.454, 21.483], [4.069, 9.203, 21.058], [6.732, 0.453, 19.958], [1.291, 7.557, 17.821], [-0.134, 9.172, 17.335], [7.787, 7.618, 15.958], [9.55, 4.835, 15.511], [2.592, 2.204, 19.67], [2.596, 5.702, 19.669], [5.197, 2.165, 17.433], [5.365, 0.454, 21.43], [1.481, 0.452, 19.954], [2.667, 7.318, 16.271], [4.014, 7.501, 17.798], [7.844, 9.203, 19.675], [1.483, 7.453, 19.955], [4.007, 0.445, 17.406], [8.174, 7.45, 21.483], [0.116, 7.454, 21.427], [6.731, 3.953, 19.955], [1.166, 3.894, 17.8], [7.825, 0.528, 16.158], [-0.02, 2.238, 17.304], [2.059, 7.687, 11.306], [9.183, 2.026, 15.65], [7.714, 3.548, 13.991], [10.033, 3.36, 13.891], [10.358, 9.93, 13.935], [7.645, 10.548, 11.678], [1.368, 1.996, 15.554], [5.12, 10.001, 13.971]]}, "run_times": ["melt and quench of 2 cells with the learned potential PET-MAD, 64 runs (152 atoms): 1,801 to 5,402 s each on 4 vCPUs (AMD EPYC, Intel Xeon).", "r²SCAN relaxation, 128 runs (152 atoms): 85 to 883 s each on 16 vCPUs (AMD EPYC, Intel Xeon).", "HSE06 single point, 4 runs (152 atoms): 352 to 643 s each on 16 vCPUs (AMD EPYC, Intel Xeon)."]}